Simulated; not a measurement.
{"formula": "Ta6W3Mo", "space_group": "P2_1/m", "property": "electric field gradients and quadrupole couplings", "method": {"name": "r²SCAN", "program": "dft", "known_error": "In our tests on 74 crystals, 83 quadrupole couplings of various elements lay typically 10% from the measured ones, and within 25% four times in five, though small ones can be far off."}, "notes": ["The gradients are for atoms at rest. Vzz is the tensor's principal value of largest size. A coupling is the size of eQVzz/h, for the isotope's tabulated quadrupole moment Q (Stone, IAEA, INDC(NDS)-0833, 2021). A site's number counts its element's sites in the structure's order.", "Spin–orbit coupling is left out, which can move the gradients at and beside Ta and W. In our tests it moved some heavy elements' by next to nothing, and Bi's in Bi₂Se₃ by over half.", "We haven't compared a gradient at W1 and W3 with measurement, so the known error doesn't cover it."], "caution": "Some of these results are doubtful; see the notes after them.", "structure": {"cell": {"a": 7.947, "b": 4.577, "c": 9.723, "beta": 105.96}, "sites": [["Ta", "2e", 0.046, 0.25, 0.4007], ["Ta", "2e", 0.2514, 0.25, 0.9971], ["Ta", "2e", 0.3496, 0.25, 0.301], ["Ta", "2e", 0.4461, 0.25, 0.6027], ["Ta", "2e", 0.6528, 0.25, 0.1976], ["Ta", "2e", 0.8538, 0.25, 0.8024], ["W", "2e", 0.1488, 0.25, 0.6992], ["W", "2e", 0.7466, 0.25, 0.501], ["W", "2e", 0.9531, 0.25, 0.1012], ["Mo", "2e", 0.5516, 0.25, 0.8987]], "relaxed_in": "r²SCAN", "starting_structure": "a calculated one from the Alexandria database"}, "values": {"sites": {"Ta1": {"Vzz_1e21_V_per_m2": 3.18, "asymmetry": 0.19, "isotope": "181Ta", "quadrupole_coupling_size_MHz": 244, "highest_NQR_line_MHz": 52.0}, "Ta2": {"Vzz_1e21_V_per_m2": null}, "Ta3": {"Vzz_1e21_V_per_m2": -1.64, "asymmetry": 0.98, "isotope": "181Ta", "quadrupole_coupling_size_MHz": 126, "highest_NQR_line_MHz": 24.1}, "Ta4": {"Vzz_1e21_V_per_m2": -4.05, "asymmetry": 0.58, "isotope": "181Ta", "quadrupole_coupling_size_MHz": 311, "highest_NQR_line_MHz": 64.3}, "Ta5": {"Vzz_1e21_V_per_m2": null}, "Ta6": {"Vzz_1e21_V_per_m2": -3.2, "asymmetry": 0.43, "isotope": "181Ta", "quadrupole_coupling_size_MHz": 245, "highest_NQR_line_MHz": 51.6}, "W1": {"Vzz_1e21_V_per_m2": 1.65, "asymmetry": 0.38}, "W2": {"Vzz_1e21_V_per_m2": null}, "W3": {"Vzz_1e21_V_per_m2": -2.0, "asymmetry": 0.27}, "Mo": {"Vzz_1e21_V_per_m2": 0.69, "asymmetry": 0.71, "Vzz_axis": "at 66° to its shortest bond (to Ta)", "isotope": "95Mo", "quadrupole_coupling_size_MHz": 0.37, "highest_NQR_line_MHz": 0.103}}}, "ground_state": {"method": "r²SCAN", "program": "dft", "energy_above_hull_meV_per_atom": 21, "magnetic_order": "none"}, "notes_on_the_results": {"notes": ["In 10²¹ V/m², Vzz comes out as +0.93 (asymmetry 0.07) at Ta2, −1.13 (asymmetry 0.90) at Ta5 and +0.5 (asymmetry 0.57) at W2. That isn't given as a value, since it changes much with the k-points.", "At Mo, a coarser mesh of k-points changes the gradient by 22%.", "By Löwdin's projections, Mo's d orbitals hold 5.41 electrons, and dxy + dx²−y² − (dxz + dyz)/2 − dz² is +0.02, with z along the axis of Vzz. These counts move charge from anions to cations, so they compare only between sites with like neighbours, and to about 0.03 electron. A positive imbalance makes Vzz more positive, but uneven p orbitals, which aren't counted, often outweigh it.", "At Ta1, Ta3, Ta4, Ta6, W1 and W3, a coarser mesh of k-points may change the gradient by up to a quarter, or by 0.04 × 10²¹ V/m² where it is small.", "Where the asymmetry is near 1, Vzz's sign and axis say little."]}, "run_times": {"this_property": ["r²SCAN single point with electric field gradients, 2 runs (20 atoms): 30 s (270 k-points) and 38 s (540 k-points) on 16 vCPUs (Intel Xeon).", "r²SCAN single point (20 atoms, 270 k-points): 51 s on 16 vCPUs (Intel Xeon).", "Together these used 32 vCPU-minutes."]}}